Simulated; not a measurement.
{"formula": "Cu2MgSiSe4", "space_group": "Pmn2_1", "property": "point defect", "of": {"defect": "Cr on Mg's site"}, "method": {"name": "r²SCAN supercell at one k-point, searched from several starting structures in PBEsol, corrected for its size, and set against HSE06's band edges, with the energies of the states that are stable or nearly so from a larger supercell of 160 atoms", "program": "VASP 6.6.1, with our DFT code for the band edges and the permittivity, and pydefect 0.10.1 for the correction", "known_error": "Twenty-nine levels of Ti to Cu, nearly all in tetrahedral semiconductors, were 0.2 eV from measured ones on average, but both in gaps of over 3.5 eV were 0.8 too high; formation energies were 0.5 eV off for Schottky and Frenkel pairs, nearly all in halides, and a like calculation of neutral oxygen vacancies was 0.8 eV off; those tests had no larger supercell."}, "notes": ["Charges from +4 to −4 were calculated, in a supercell of 64 atoms whose images lie 12.3 Å apart. There, at one mean-value k-point, away from Γ, VASP relaxed 61 defect structures with PBEsol, and then, with r²SCAN, the best at each charge that the defect held. A relaxation stops, often at its first step in the second functional, once it is predicted to gain under 4 meV more in the first or 8 meV in the second, and that gain is counted. One that runs out of steps may have up to 50 meV left. The size correction (after Kumagai and Oba) uses a static permittivity of 8.8 to 9.3 by axis.", "Where Cr has a partly filled d or f shell, its levels are less sure, since r²SCAN misplaces such a shell.", "Only the nearest neighbours are listed, so longer bonds may be left out.", "The remaining notes are on the crystal's structure and ground state.", "r²SCAN puts Cu's and Ag's filled d levels too high, so such a compound's gap is typically 0.6 to 1.1 eV too narrow, and can close."], "caution": "Some of these results are doubtful; see the notes after them.", "structure": {"cell": {"a": 7.955, "b": 6.782, "c": 6.514}, "sites": [["Cu", "4b", 0.2474, 0.177, 0], ["Mg", "2a", 0, 0.3461, 0.4889], ["Si", "2a", 0, 0.6764, 0.9913], ["Se", "2a", 0, 0.3533, 0.8868], ["Se", "2a", 0, 0.6967, 0.344], ["Se", "4b", 0.2315, 0.8409, 0.8678]], "relaxed_in": "r²SCAN", "starting_structure": "a measured one from the Crystallography Open Database"}, "values": {"host_band_gap_eV": 2.1, "stable_charges": [0, -1], "further_charges_may_be_stable": true, "transition_levels": [{"charges": "0/-1", "above_valence_band_eV": 1.37, "below_conduction_band_eV": 0.73}], "formation_energy_with_fermi_level_at_valence_band_top_eV": {"0": 0.92, "-1": 2.29}, "formation_energy_with_fermi_level_in_mid_gap_eV": 0.92, "growth_for_these_energies": {"favours_the_defect": "most", "chemical_potentials_from_elements_at_0_K_eV": {"Cr": -1.24, "Mg": -2.36}, "in_equilibrium_with": ["the phases into which the crystal would decompose, in its place", "elemental Cu", "solid Mg₂SiSe₄ from the Materials Project", "solid Cu₄Si from our own calculations", "solid CuCr₂Se₄ from the Materials Project"]}, "unpaired_electrons": {"0": 4, "-1": 5}, "capture_of_a_carrier": {"charge_before": -1, "captures": "hole", "zero_phonon_line_eV": 1.37, "relaxation_energy_eV": 0.12, "mean_phonon_energy_meV": null, "huang_rhys_factor": null, "classical_barrier_to_nonradiative_capture_eV": null, "emission_peak_if_radiative_eV": 1.24, "emission_width_at_300_K_eV": 0.19}}, "ground_state": {"method": "r²SCAN", "program": "our DFT code", "energy_above_hull_meV_per_atom": 14, "magnetic_order": "none"}, "notes_on_the_results": {"notes": ["Aligned by the mean electrostatic potential, HSE06's valence-band top lies 0.65 eV below r²SCAN's, and its conduction-band bottom 0.11 eV above r²SCAN's, whose gap is 1.34 eV with the supercell's settings. Unless it is said below, a deep level stays put while those edges move, so its depth changes by that edge's shift.", "With r²SCAN, VASP also relaxed the states that are stable or nearly so in a larger supercell, of 160 atoms whose images lie 15.9 Å apart, and corrected them likewise. That changed their energies by +0.04 eV at +1, +0.01 eV at 0 and −0.03 eV at −1. The results include those changes, while the structures, the relaxation that follows a capture and any other state's energy are the first cell's. Counting from the valence-band top, the first cell alone gave (0/−1) at 1.40 eV.", "It isn't clear whether one of its orbitals shifts with a band edge from r²SCAN to HSE06, which leaves its donor level (between 1.58 and 2.10 eV below the conduction-band bottom) unsettled.", "At a charge of 0, with four unpaired electrons and 92% of the atoms' spin on one Cr, it has 4 Se at 2.51 to 2.61 Å, where Mg had 4 Se at 2.56 to 2.61 Å. At a charge of −1, with five unpaired electrons and 94% of the atoms' spin on one Cr, it has 4 Se at 2.57 to 2.60 Å, where Mg had 4 Se at 2.56 to 2.61 Å.", "These energies put the crystal 14 meV per atom above its competing phases of other formulas, which is within the functional's error, so it is taken as level with them, which narrows the chemical potentials' range or fixes them.", "At a charge of −1 the defect can capture a hole from the valence-band top, which frees 1.37 eV. The atoms then move, by 1.8 amu^½ Å in mass-weighted distance, and give 0.12 eV to phonons, so the emission peaks at 1.24 eV. Of that relaxation, 0.05 eV is the correction for the cell's size, mostly for the ions' polarisation beyond it. The motion and its forces are only those within the cell. They relax too little within the cell for the phonons' energy to be told from noise, but by a classical estimate the band is 0.19 eV wide at half its height at 300 K. As it came, that energy is 29 meV, for a Huang–Rhys factor of 4.2, which is only for information. The two states' parabolas cross 3.1 eV up, which is the classical barrier to capture without light. Any error in HSE06's gap passes into these energies. This isn't the light of a transition within Cr's own d or f shells, which wasn't calculated. With so little relaxation the barrier can't be told from noise either. In our tests in GaN, this method's emission peaks were 0.15 to 0.9 eV too low.", "These further numbers aren't settled. A state at a charge of +2 isn't counted, since some of the charge is in a band. If it is counted, then by r²SCAN's own states, at +2, +1, 0, −1, −2 and −4, (+2/0) lies 0.00 eV above the valence-band top. A carrier in a wide orbital is counted from its band edge there, and moves with it from r²SCAN to HSE06. The energy of so spread a hole depends on the cell. At its one k-point, the perfect crystal's highest filled level lies 0.12 eV below the valence-band top.", "These numbers aren't settled, and are only for information. With the Fermi level at the valence-band top, the formation energy came out at 1.05 eV at a charge of +1.", "With the Fermi level at the valence-band top, the formation energy is 6.38 eV at a charge of −2 and 11.07 eV at −4. By these runs those charges are never stable, and in a larger cell the defect may not keep them."]}, "run_times": {"this_property": ["Our DFT code, r²SCAN single point (16 atoms, 36 k-points): 23 s on 4 vCPUs (AMD EPYC).", "Our DFT code, HSE06 single point with band energies (16 atoms, 54 k-points, bands at 5 k-points): 5.0 min on 16 vCPUs (AMD EPYC).", "Our DFT code, r²SCAN single point with band energies (16 atoms, 54 k-points, bands at 4 k-points): 20 s on 4 vCPUs (AMD EPYC).", "Our DFT code, r²SCAN DFPT Γ-point phonons, permittivity and Born charges with their ground state (16 atoms, 72 k-points, further k-points of its own for the field's response): 10 min on 4 vCPUs (Intel Xeon 6975P-C).", "pydefect, finite-size charge corrections, 61 runs: 1 to 4 s each on 4 vCPUs (AMD EPYC), summing to 2.6 min.", "Its runs, timed or not, include those on the perfect crystal, and any on an element, but not those behind its hull of competing phases."]}}